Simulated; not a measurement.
{"material": "amorphous As₃₃Se₅₃S₁₄", "nominal_atomic_percent": {"As": 33.0, "S": 14.0, "Se": 53.0}, "how_its_cells_were_made": "A learned potential (a NEP) cooled 6 melts of about 100 atoms (starting temperature 1200 K) at 0.7 K/ps, under 0.3 GPa, and another, PET-MAD, annealed them. VASP, in r²SCAN+rVV10 without spin, then relaxed each glass's atoms and volume at 0 K. The melts were cooled under a load, which was chosen to bring six trial glasses near their measured densities. So fast a quench leaves more disorder than a real glass has, and the composition may really crystallise or unmix.", "cell": "Number 5 of 6. One cell's values scatter about the glass's.", "atoms_in_the_cell": {"As": 32, "S": 14, "Se": 52}, "structure": {"method": "A learned potential's quench, last relaxed in r²SCAN+rVV10 by our DFT code.", "cubic_cell_side_angstrom": 14.065, "positions_angstrom": {"As": [[0.15, 6.33, 12.31], [1.33, 1.77, 8.11], [4.26, 13.87, 6.93], [1.65, 9.34, 6.15], [4.01, 1.85, 2.69], [0.66, 12.91, 13.32], [12.6, 13.68, 2.36], [6.36, 7.92, 2.57], [12.96, 12.07, 5.72], [8.27, 7.06, 11.68], [9.55, 9.72, 2.13], [2.89, 8.68, 2.73], [9.36, 10.95, 7.14], [11.1, 7.57, 13.88], [5.82, 4.29, 9.67], [9.35, 7.95, 8.61], [6.28, 6.18, 7.06], [5.86, 11.46, 4.86], [10.26, 13.24, 3.06], [11.92, 12.0, 9.39], [7.42, 0.8, 3.86], [0.79, 7.07, 8.69], [8.93, 5.67, 2.92], [6.2, 12.44, 9.73], [1.15, 3.44, 3.84], [6.09, 1.17, 11.8], [5.43, 3.7, 0.21], [1.8, 2.06, 13.38], [13.56, 5.46, 1.52], [8.81, 3.59, 12.55], [4.2, 9.84, 13.74], [10.18, 0.19, 11.82]], "S": [[12.37, 3.64, 6.11], [0.81, 2.61, 11.37], [4.75, 8.5, 4.06], [3.98, 6.16, 6.77], [9.59, 8.71, 10.73], [1.21, 5.31, 14.04], [13.06, 14.03, 4.58], [6.18, 6.5, 9.35], [2.39, 2.42, 10.04], [8.92, 1.92, 5.14], [5.49, 9.04, 12.06], [6.95, 13.16, 11.78], [1.25, 11.86, 1.18], [13.61, 3.27, 2.18]], "Se": [[3.13, 4.12, 2.61], [3.28, 4.71, 8.3], [10.86, 2.2, 12.91], [8.7, 7.37, 14.04], [6.82, 1.64, 14.02], [10.81, 12.58, 13.46], [10.73, 10.93, 3.82], [12.33, 13.95, 10.78], [2.76, 13.99, 12.84], [9.41, 5.44, 5.26], [12.92, 4.45, 9.6], [13.23, 9.89, 12.11], [9.53, 12.25, 9.19], [6.13, 10.63, 0.92], [1.24, 11.53, 5.35], [10.42, 2.41, 3.56], [4.58, 11.45, 6.92], [11.43, 3.47, 8.1], [2.02, 6.75, 10.79], [0.99, 11.24, 11.58], [11.74, 5.66, 5.42], [6.57, 5.61, 3.35], [3.75, 7.68, 0.72], [7.92, 2.43, 10.61], [4.12, 12.48, 3.49], [5.65, 0.54, 8.81], [1.99, 1.15, 3.83], [11.72, 5.2, 14.06], [9.02, 3.39, 2.0], [9.1, 12.93, 1.0], [12.76, 13.47, 7.66], [3.95, 11.78, 10.35], [9.86, 5.32, 11.18], [5.62, 2.32, 4.43], [0.72, 9.49, 8.39], [11.08, 9.27, 7.54], [1.75, 6.83, 3.84], [3.16, 2.8, 6.85], [8.15, 8.87, 3.9], [7.59, 9.43, 7.79], [12.58, 6.81, 9.41], [6.15, 5.29, 12.68], [3.68, 3.43, 12.68], [11.4, 8.16, 2.12], [0.17, 8.39, 13.62], [13.29, 11.39, 2.03], [2.07, 13.59, 7.89], [4.25, 9.47, 10.28], [7.28, 13.26, 5.64], [6.76, 3.87, 7.46], [0.03, 8.08, 4.83], [5.38, 12.77, 1.51]]}}, "density": {"method": "The volume that VASP's r²SCAN+rVV10 gave after the learned potential's quench.", "known_error": "It was about 4% under the measured density in 32 chalcogenide glasses and films.", "g_per_cm3": 4.15}, "thermal_conductivity": {"method": "Calculated by the harmonic theory of Allen and Feldman, in r²SCAN+rVV10 without spin, by our plane-wave PAW DFT code. That relaxed the cell's atoms again at its volume, to 0.003 eV/Å, and found its force constants by perturbation theory, at 300 eV and Γ. They were interpolated to 4×4×4 wavevectors, with the long-ranged forces of the Born charges. A mode's diffusivity sums its couplings to the others by the heat flux, and we gave that sum's delta function a Gaussian's standard deviation of 0.41 meV, which is four spacings of the lower half of the modes. The modes have Bose–Einstein statistics, and the structure is frozen at every temperature. Anharmonicity, the long free paths of sound waves, any electrons' heat and a film's interfaces are left out.", "known_error": "It usually reads low, and it failed its check on changes. For about 35 chalcogenide glasses and films at room temperature, it gave a median of about 0.75 of the measured value, and 0.6 to 1.15 for eight in ten. Most bulk selenides read about 0.7, as did Ge₂Sb₂Te₅, the best-measured film, while one laboratory's films and two Te-rich glasses mostly read high. It followed the changes among bulk Ge–Ga–Se glasses, but among like tellurides it did worse than assuming none. Other temperatures are unchecked, and many such glasses soften or crystallise below 600 K.", "cautions": ["Some of these results are doubtful; see the notes after them."], "at_300_k_w_per_m_k": 0.155, "along_x_y_and_z_at_300_k_w_per_m_k": [0.154, 0.158, 0.154], "by_temperature_w_per_m_k": {"100 K": 0.141, "150 K": 0.149, "200 K": 0.152, "250 K": 0.154, "300 K": 0.155, "400 K": 0.156, "500 K": 0.157, "600 K": 0.157}, "notes_on_the_results": {"cautions": ["In this cell, some interpolated modes away from Γ are imaginary, and are left out."]}}, "dielectric_response": {"method": "Perturbation theory in r²SCAN+rVV10 by our DFT code, on one shifted k-point, with the ions' part from the harmonic modes at Γ. One soft mode can dominate that part in a cell.", "known_error": "These weren't checked against measurements, and defect levels in a quenched cell's gap can inflate them. In 99 chalcogenide cells the electronic constant was a median 6% above that of a method in VASP, and the static one 9%.", "electronic_dielectric_constant": 7.62, "static_dielectric_constant": 10.8, "mean_born_charges_e": {"As": 1.83, "S": -1.11, "Se": -0.82}}, "run_times": ["r²SCAN+rVV10 relaxation, perturbation theory with a field and Allen–Feldman sums in our DFT code (98 atoms): 883 s on 16 vCPUs (AMD EPYC)."]}